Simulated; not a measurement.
{"material": "Ru₂Si on BeTe(110)", "family": "semiconductors under one contact", "design": {"semiconductor": "BeTe", "face": "(110)", "contact": "Ru2Si"}, "name": "Ru₂Si on BeTe(110)", "semiconductor": "BeTe", "semiconductor_face": "(110)", "contact": "Ru2Si", "contact_structure": "Co₂Si type", "contact_space_group": "Pnma", "spin": "none, so any magnetic order is left out", "terminating_element": null, "segregated_element": null, "method": "Periodic cells of alternating semiconductor and contact, each with two interfaces and its own orientation of the contact, which takes the strain. The learned potential PET-MAD chose each cell's endings and arrangement. Our DFT code then relaxed all but the semiconductor's middle in r²SCAN (PAW, 480 eV). A barrier joins r²SCAN's Fermi level to the bulk's HSE06 band edges through the electrostatic potential in that middle, with spin–orbit coupling in the valence edge. It and the interface energy are means of the cell's two interfaces. The interface energy is against the bulk semiconductor and the strained contact, whose strain energy is the learned potential's, at the chemical potentials given, which are in the middle of any range that is left free, and against the pure element for any added atoms. That with no reservoir has each cell at the potentials that favour it least, of those that the two crystals allow. A relaxation has settled once its forces are under 0.12 eV/Å and the next step promises under 0.03 eV, or once they are under 0.35 eV/Å and two steps have gained under 0.03 eV.", "check_against_measurements": {"summary": "The calculated electron barriers were compared with 84 published values, for cleanly laid metals and a few silicides on 16 semiconductors, and their difference between two semiconductors under one contact was 0.42 eV off (root mean square), or 0.38 eV without two partly finished cases. Diamond, SiC, GaN and ZnO were then set aside, as their barriers had been 0.6 to 1.2 eV off in separate checks of changing the contact, and on the other eleven it was 0.30 eV off, against 0.58 eV for predicting none, with barriers that were 0.16 eV too low on average, and nearly 0.4 eV on ZnS, ZnTe and CdTe. The difference between two contacts on one III–V crystal was worse than predicting none, and so was that between two nitrides or other such compounds on Si or Ge. On Ge, counting a later comparison, six of the seven contacts that were calculated under 0.35 eV measure 0.49 to 0.60. The ordered alloys, InAs, GaSb, AlSb, AlP, BP, BAs, BeTe, CdSe, the polar faces of CdS, compound contacts on any of these but Si and Ge, hole barriers, interface energies and the effect of changing the face are unchecked.", "properties": {"electron barrier": {"bar": "missed, with an error in a change of 0.42 eV, against a bar of 0.40 and 1.50 for predicting no change, once two partly finished cases are counted", "least_change_taken_as_resolved": "0.45 eV"}}, "failed": {"a barrier's change between two contacts on one III–V crystal": "an error in a change of 0.22 eV, against a bar of 0.40 and 0.17 for predicting no change", "a barrier's change between two nitrides or other such compounds on Si or Ge": "an error in a change of 0.36 eV, against a bar of 0.40 and 0.26 for predicting no change"}}, "notes": ["every interface is clean and at 0 K; the search lets the outer 3 to 4 Å of each crystal mix, which for a reactive metal can take up most or all of the contact, as that may be only 11 Å thick", "the search is short and can miss the lowest arrangement, and the barriers have no image lowering or band bending", "the k-mesh is shifted to leave out the zone's centre, so states at a band's very edge aren't sampled; a negative barrier means that the Fermi level lies in the band, and its size is rough", "VASP supplied the band edges' small steps from the k-mesh to the true extrema, and the spin–orbit shift"], "caution": "Some of these results are doubtful; see the notes after them.", "electron_barrier_eV": 1.31, "hole_barrier_eV": 1.1, "hse06_band_gap_eV": 2.41, "interface_energy_J_per_m2": 0.88, "interface_energy_with_no_reservoir_J_per_m2": 1.02, "values_are": "means over the cells", "cells_without_a_result": 0, "barrier_standard_error_eV": 0.14, "barrier_standard_error_is": "from the 0.14 eV by which such a contact's cells usually scatter", "chemical_potentials_against_the_elements_eV": {"Be": -0.47, "Te": -0.47, "Ru": -0.3, "Si": -0.6}, "cells": [{"contact_face": "(010)", "contact_strains_percent": [-6.2, -6.9], "area_angstrom2": 68.0, "formula": "Be42Ru62Si33Te42", "electron_barrier_eV": 1.31, "hole_barrier_eV": 1.1, "interface_energy_J_per_m2": 0.88, "rough_electron_barriers_at_the_semiconductors_upper_and_lower_faces_from_the_field_in_its_middle_eV": [1.44, 1.18], "k_mesh": [4, 4, 1], "largest_force_eV_per_angstrom": 0.064, "relaxation_settled": true, "thickest_mixed_layer_angstrom": 2.0, "contact_atoms": 95, "contact_atoms_over_3.6_angstrom_from_the_semiconductors": 66, "structure_from_the_learned_potential": {"lattice_angstrom": [[4.002, 5.66, 0.0], [-8.005, 5.66, 0.0], [0.348, -2.566, 45.964]], "species": ["Ru", "Ru", "Ru", "Ru", "Si", "Ru", "Si", "Ru", "Ru", "Ru", "Si", "Si", "Be", "Si", "Si", "Si", "Be", "Si", "Ru", "Ru", "Ru", "Ru", "Ru", "Ru", "Ru", "Si", "Be", "Te", "Te", "Te", "Te", "Te", "Te", "Be", "Be", "Be", "Be", "Be", "Be", "Te", "Te", "Te", "Te", "Te", "Te", "Be", "Be", "Be", "Te", "Te", "Te", "Be", "Be", "Be", "Te", "Te", "Te", "Be", "Be", "Be", "Te", "Te", "Te", "Be", "Be", "Be", "Te", "Te", "Te", "Be", "Be", "Be", "Te", "Te", "Te", "Be", "Be", "Be", "Te", "Te", "Te", "Be", "Be", "Be", "Te", "Te", "Te", "Be", "Be", "Be", "Be", "Te", "Be", "Be", "Te", "Te", "Be", "Be", "Te", "Te", "Te", "Be", "Te", "Te", "Be", "Be", "Be", "Te", "Ru", "Ru", "Ru", "Ru", "Ru", "Si", "Ru", "Ru", "Si", "Si", "Si", "Si", "Si", "Ru", "Ru", "Si", "Ru", "Si", "Ru", "Ru", "Ru", "Ru", "Ru", "Si", "Si", "Ru", "Ru", "Si", "Si", "Ru", "Ru", "Ru", "Ru", "Ru", "Ru", "Si", "Si", "Si", "Si", "Ru", "Ru", "Ru", "Ru", "Ru", "Ru", "Ru", "Ru", "Si", "Si", "Ru", "Ru", "Si", "Si", "Ru", "Ru", "Ru", "Ru", "Ru", "Ru", "Si", "Si", "Si", "Si", "Ru", "Ru", "Ru", "Ru", "Ru", "Ru", "Ru", "Ru"], "cartesian_positions_angstrom": [[-2.587, 5.831, -16.851], [-5.741, 5.667, -16.844], [1.19, 3.209, -16.638], [-1.876, 2.912, -16.626], [0.187, 1.128, -16.632], [-4.144, 9.783, -16.466], [-0.602, 4.715, -16.05], [2.108, 5.874, -16.541], [-1.999, 8.556, -16.303], [-0.104, 6.996, -16.1], [-4.317, 7.448, -16.187], [-3.922, 3.996, -16.152], [-0.045, 2.685, -14.667], [2.381, 3.657, -14.632], [-2.289, 10.297, -14.644], [1.626, 7.324, -14.488], [-6.234, 6.948, -14.667], [-1.912, 6.602, -14.448], [-4.159, 5.68, -14.459], [0.701, 5.104, -14.199], [3.61, 5.85, -13.97], [-0.607, 8.56, -13.909], [-3.551, 8.472, -13.923], [-1.943, 3.915, -13.714], [1.508, 2.626, -12.618], [-0.841, 2.038, -12.584], [-2.065, 8.13, -12.224], [-3.907, 4.559, -12.085], [-4.401, 9.851, -11.894], [-0.121, 4.565, -11.878], [-6.082, 6.994, -10.136], [2.078, 7.097, -10.062], [-2.024, 7.154, -9.998], [-4.023, 5.721, -9.929], [-0.006, 5.832, -9.822], [-4.02, 11.24, -9.839], [-6.027, 8.409, -8.069], [-1.968, 2.855, -8.013], [-1.997, 8.518, -7.963], [-3.99, 4.242, -8.012], [0.031, 4.252, -7.999], [-4.031, 9.833, -7.94], [-2.001, 7.075, -6.004], [-6.004, 7.075, -6.004], [-2.001, 1.415, -6.004], [-4.002, 5.66, -6.004], [-8.005, 5.66, -6.004], [0.0, 5.66, -6.004], [-4.002, 4.245, -4.002], [-4.002, 9.905, -4.002], [0.0, 4.245, -4.002], [-2.001, 8.49, -4.002], [-6.004, 8.49, -4.002], [-2.001, 2.83, -4.002], [-2.001, 7.075, -2.001], [-6.004, 7.075, -2.001], [-2.001, 1.415, -2.001], [-4.002, 5.66, -2.001], [-8.005, 5.66, -2.001], [0.0, 5.66, -2.001], [-4.002, 4.245, 0.0], [-4.002, 9.905, 0.0], [0.0, 4.245, 0.0], [-2.001, 8.49, 0.0], [-6.004, 8.49, 0.0], [-2.001, 2.83, 0.0], [-2.001, 7.075, 2.001], [-6.004, 7.075, 2.001], [-2.001, 1.415, 2.001], [-4.002, 5.66, 2.001], [-8.005, 5.66, 2.001], [0.0, 5.66, 2.001], [-4.002, 4.245, 4.002], [-4.002, 9.905, 4.002], [0.0, 4.245, 4.002], [-2.001, 8.49, 4.002], [-6.004, 8.49, 4.002], [-2.001, 2.83, 4.002], [-2.001, 7.075, 6.004], [-6.004, 7.075, 6.004], [-2.001, 1.415, 6.004], [-4.002, 5.66, 6.004], [-8.005, 5.66, 6.004], [0.0, 5.66, 6.004], [-4.017, 4.244, 7.998], [0.003, 4.228, 8.018], [-3.992, 9.911, 8.024], [-2.018, 2.842, 7.964], [-2.001, 8.489, 7.975], [-5.992, 8.479, 8.042], [-0.025, 5.688, 9.973], [2.001, 7.048, 9.934], [-3.974, 11.354, 10.003], [-4.025, 5.596, 10.035], [-2.028, 7.044, 9.951], [-5.983, 7.096, 10.122], [-2.081, 2.921, 11.764], [-1.964, 8.545, 11.829], [-0.015, 4.262, 12.041], [-4.036, 4.275, 12.068], [-3.958, 9.947, 12.033], [-5.988, 8.558, 12.127], [1.827, 7.194, 13.823], [-2.486, 7.071, 13.844], [-3.82, 11.014, 14.21], [0.31, 5.398, 14.404], [-1.209, 3.881, 14.404], [-6.058, 8.039, 14.687], [-1.643, 5.642, 15.778], [2.565, 5.448, 15.791], [-1.512, 8.421, 15.843], [-3.966, 7.052, 16.035], [-6.572, 5.819, 16.075], [-4.243, 4.687, 16.158], [-2.509, 3.012, 16.116], [0.272, 3.875, 16.212], [-3.733, 9.427, 16.356], [0.349, 6.6, 16.478], [-0.365, 1.673, 16.495], [-2.119, 7.228, 17.835], [1.766, 4.247, 18.109], [-3.141, 5.175, 18.277], [-1.863, 9.822, 18.154], [-1.307, 3.574, 18.159], [-4.152, 10.842, 18.266], [-5.288, 6.361, 18.116], [2.13, 6.989, 18.323], [-0.084, 8.187, 18.282], [-0.212, 5.549, 18.572], [0.904, 2.091, 18.436], [-4.102, 8.244, 18.618], [-3.936, 9.538, 20.692], [0.218, 6.836, 20.64], [-4.007, 6.628, 20.654], [-0.077, 3.712, 20.55], [-4.41, 4.429, 20.329], [-0.356, 1.392, 20.336], [-5.898, 8.288, 20.878], [-1.764, 5.66, 20.811], [-1.932, 8.332, 20.492], [2.012, 5.274, 20.443], [-6.463, 5.692, 20.281], [-2.576, 3.136, 20.259], [-1.872, 7.119, 22.839], [2.114, 4.165, 22.835], [-5.621, 6.726, 22.616], [-1.526, 3.943, 22.475], [-1.753, 10.055, 22.556], [2.24, 7.234, 22.245], [-3.887, 8.3, 22.894], [0.229, 5.547, 22.831], [-3.385, 5.346, 23.001], [0.462, 2.572, 23.154], [0.033, 8.342, 22.674], [-4.003, 11.134, 22.495], [-3.788, 9.788, 24.879], [0.373, 6.973, 24.911], [-4.026, 6.696, 25.308], [0.294, 4.343, 25.257], [-4.097, 4.385, 24.994], [-0.061, 1.945, 25.427], [-5.686, 8.582, 25.23], [-1.665, 5.833, 25.037], [-1.877, 8.561, 24.89], [2.468, 5.785, 24.678], [-6.493, 6.015, 24.7], [-2.058, 3.05, 24.588], [-1.808, 7.361, 27.043], [2.061, 4.569, 27.156], [-5.435, 7.166, 27.33], [-1.467, 3.93, 26.837], [-1.544, 10.512, 26.941], [2.152, 7.206, 26.976], [-3.655, 8.704, 27.203], [-0.022, 5.8, 27.54], [-3.075, 5.466, 27.497], [0.53, 2.806, 27.626], [0.152, 8.572, 26.832], [-3.887, 11.357, 27.061]]}, "structure_relaxed_in_r2scan": {"lattice_angstrom": [[4.002, 5.66, 0.0], [-8.005, 5.66, 0.0], [0.457, -2.304, 46.068]], "species": ["Ru", "Ru", "Ru", "Ru", "Si", "Ru", "Si", "Ru", "Ru", "Ru", "Si", "Si", "Be", "Si", "Si", "Si", "Be", "Si", "Ru", "Ru", "Ru", "Ru", "Ru", "Ru", "Ru", "Si", "Be", "Te", "Te", "Te", "Te", "Te", "Te", "Be", "Be", "Be", "Be", "Be", "Be", "Te", "Te", "Te", "Te", "Te", "Te", "Be", "Be", "Be", "Te", "Te", "Te", "Be", "Be", "Be", "Te", "Te", "Te", "Be", "Be", "Be", "Te", "Te", "Te", "Be", "Be", "Be", "Te", "Te", "Te", "Be", "Be", "Be", "Te", "Te", "Te", "Be", "Be", "Be", "Te", "Te", "Te", "Be", "Be", "Be", "Te", "Te", "Te", "Be", "Be", "Be", "Be", "Te", "Be", "Be", "Te", "Te", "Be", "Be", "Te", "Te", "Te", "Be", "Te", "Te", "Be", "Be", "Be", "Te", "Ru", "Ru", "Ru", "Ru", "Ru", "Si", "Ru", "Ru", "Si", "Si", "Si", "Si", "Si", "Ru", "Ru", "Si", "Ru", "Si", "Ru", "Ru", "Ru", "Ru", "Ru", "Si", "Si", "Ru", "Ru", "Si", "Si", "Ru", "Ru", "Ru", "Ru", "Ru", "Ru", "Si", "Si", "Si", "Si", "Ru", "Ru", "Ru", "Ru", "Ru", "Ru", "Ru", "Ru", "Si", "Si", "Ru", "Ru", "Si", "Si", "Ru", "Ru", "Ru", "Ru", "Ru", "Ru", "Si", "Si", "Si", "Si", "Ru", "Ru", "Ru", "Ru", "Ru", "Ru", "Ru", "Ru"], "cartesian_positions_angstrom": [[-2.469, 5.675, -16.88], [-5.696, 5.608, -16.928], [1.419, 2.841, -16.713], [-1.618, 2.855, -16.49], [0.146, 0.947, -16.734], [-4.061, 9.744, -16.43], [-0.328, 4.655, -15.945], [2.069, 5.669, -16.58], [-1.971, 8.457, -16.406], [-0.012, 6.991, -16.223], [-4.255, 7.368, -16.143], [-3.837, 3.868, -16.25], [0.083, 2.664, -14.684], [2.275, 3.779, -14.709], [-2.288, 10.232, -14.725], [1.713, 7.358, -14.553], [-6.081, 6.948, -14.607], [-1.886, 6.537, -14.545], [-4.139, 5.564, -14.534], [0.637, 5.369, -13.966], [3.607, 5.801, -13.986], [-0.557, 8.441, -13.986], [-3.578, 8.417, -13.933], [-1.896, 3.873, -13.677], [1.514, 2.772, -12.638], [-0.795, 2.017, -12.644], [-2.007, 8.01, -12.313], [-3.927, 4.502, -12.136], [-4.329, 9.854, -11.919], [-0.183, 4.56, -11.761], [-6.062, 7.021, -10.176], [2.069, 7.085, -10.029], [-2.043, 7.151, -9.994], [-4.023, 5.702, -9.968], [-0.023, 5.858, -9.751], [-4.013, 11.272, -9.859], [-6.017, 8.41, -8.088], [-1.972, 2.846, -8.011], [-2.007, 8.527, -7.972], [-3.994, 4.247, -8.017], [0.029, 4.241, -7.963], [-4.027, 9.853, -7.945], [-2.001, 7.075, -6.004], [-6.004, 7.075, -6.004], [-2.001, 1.415, -6.004], [-4.002, 5.66, -6.004], [-8.005, 5.66, -6.004], [0.0, 5.66, -6.004], [-4.002, 4.245, -4.002], [-4.002, 9.905, -4.002], [0.0, 4.245, -4.002], [-2.001, 8.49, -4.002], [-6.004, 8.49, -4.002], [-2.001, 2.83, -4.002], [-2.001, 7.075, -2.001], [-6.004, 7.075, -2.001], [-2.001, 1.415, -2.001], [-4.002, 5.66, -2.001], [-8.005, 5.66, -2.001], [0.0, 5.66, -2.001], [-4.002, 4.245, 0.0], [-4.002, 9.905, 0.0], [0.0, 4.245, 0.0], [-2.001, 8.49, 0.0], [-6.004, 8.49, 0.0], [-2.001, 2.83, 0.0], [-2.001, 7.075, 2.001], [-6.004, 7.075, 2.001], [-2.001, 1.415, 2.001], [-4.002, 5.66, 2.001], [-8.005, 5.66, 2.001], [0.0, 5.66, 2.001], [-4.002, 4.245, 4.002], [-4.002, 9.905, 4.002], [0.0, 4.245, 4.002], [-2.001, 8.49, 4.002], [-6.004, 8.49, 4.002], [-2.001, 2.83, 4.002], [-2.001, 7.075, 6.004], [-6.004, 7.075, 6.004], [-2.001, 1.415, 6.004], [-4.002, 5.66, 6.004], [-8.005, 5.66, 6.004], [0.0, 5.66, 6.004], [-4.016, 4.252, 7.987], [0.0, 4.237, 8.01], [-3.988, 9.916, 8.016], [-2.016, 2.845, 7.975], [-1.997, 8.491, 7.98], [-5.993, 8.488, 8.045], [-0.021, 5.698, 9.976], [2.006, 7.065, 9.946], [-3.974, 11.363, 10.002], [-4.016, 5.602, 10.028], [-2.027, 7.053, 9.94], [-5.978, 7.101, 10.1], [-2.081, 2.919, 11.798], [-1.972, 8.545, 11.835], [-0.014, 4.263, 12.016], [-4.035, 4.274, 12.039], [-3.96, 9.964, 12.022], [-5.995, 8.575, 12.114], [1.795, 7.15, 13.851], [-2.497, 7.084, 13.815], [-3.798, 10.977, 14.241], [0.258, 5.342, 14.397], [-1.2, 3.775, 14.477], [-6.09, 8.007, 14.649], [-1.657, 5.636, 15.709], [2.579, 5.388, 15.824], [-1.502, 8.412, 15.821], [-3.99, 7.06, 16.007], [-6.567, 5.803, 16.091], [-4.251, 4.688, 16.103], [-2.551, 2.996, 16.152], [0.282, 3.863, 16.219], [-3.688, 9.407, 16.39], [0.309, 6.553, 16.518], [-0.374, 1.659, 16.516], [-2.099, 7.221, 17.764], [1.833, 4.246, 18.067], [-3.125, 5.179, 18.208], [-1.827, 9.799, 18.167], [-1.317, 3.546, 18.133], [-4.105, 10.848, 18.33], [-5.308, 6.365, 18.099], [2.136, 6.932, 18.324], [-0.081, 8.15, 18.334], [-0.166, 5.479, 18.649], [0.885, 2.135, 18.486], [-4.08, 8.228, 18.616], [-4.009, 9.572, 20.717], [0.144, 6.882, 20.663], [-3.986, 6.674, 20.606], [-0.112, 3.658, 20.731], [-4.367, 4.463, 20.284], [-0.354, 1.339, 20.349], [-5.927, 8.24, 20.96], [-1.796, 5.649, 20.864], [-1.962, 8.418, 20.578], [1.947, 5.28, 20.504], [-6.428, 5.668, 20.31], [-2.554, 3.12, 20.255], [-1.841, 7.159, 22.858], [2.115, 4.186, 22.897], [-5.652, 6.738, 22.708], [-1.593, 4.028, 22.619], [-1.774, 10.079, 22.592], [2.274, 7.311, 22.234], [-3.902, 8.31, 22.921], [0.237, 5.584, 22.847], [-3.505, 5.445, 22.956], [0.449, 2.586, 23.257], [0.068, 8.41, 22.71], [-4.015, 11.16, 22.554], [-3.824, 9.758, 24.914], [0.309, 6.989, 24.914], [-4.039, 6.698, 25.29], [0.249, 4.347, 25.307], [-4.03, 4.378, 25.006], [-0.053, 1.936, 25.58], [-5.73, 8.604, 25.342], [-1.709, 5.806, 24.956], [-1.863, 8.583, 24.941], [2.444, 5.791, 24.772], [-6.543, 5.997, 24.763], [-2.019, 2.962, 24.663], [-1.768, 7.408, 27.103], [2.078, 4.595, 27.241], [-5.445, 7.203, 27.314], [-1.52, 3.943, 26.864], [-1.516, 10.552, 26.903], [2.142, 7.157, 27.149], [-3.636, 8.686, 27.236], [-0.044, 5.846, 27.478], [-3.085, 5.567, 27.585], [0.509, 2.886, 27.751], [0.192, 8.604, 26.872], [-3.864, 11.366, 27.23]]}}], "notes_on_the_results": {"notes": ["in its cell the two crystals have mixed, so the interface isn't abrupt: the barrier there is that of the mixed layer found, and not of the contact's own crystal and face, and the interface energy includes the heat of that reaction, as far as this thin cell and short search let it go", "the search could add or remove atoms at the chemical potentials given, as if from a reservoir, and the interface energy includes what that gained; had the two crystals been their only source, with pure elements left over, the same cells would give 1.02 J/m², or less if those elements reacted in turn"]}, "run_times": ["structure search with the learned potential PET-MAD (179 atoms): 719 s on 16 vCPUs (Intel Xeon).", "r²SCAN relaxation in our DFT code (179 atoms): 465 s on 16 vCPUs (AMD EPYC).", "r²SCAN single point in our DFT code (179 atoms): 504 s on 60 vCPUs (AMD EPYC)."]}